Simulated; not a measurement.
{"case": "Cl as an interstitial at the interface of TiC(111) on 4H-SiC(0001)", "method": "The results below are calculated by density functional theory, and not measured. Each follows the name of its functional. The learned potential PET-MAD relaxed 123 starting structures. From its lowest, the roomiest holes, forms found in other regions and displacements of the best, r²SCAN in our DFT code (PAW, 500 eV, Gaussian smearing of 0.1 eV) relaxed 22 to 0.02 eV/Å on a shifted 4×4 k-mesh, and gave the listed sites' values on 8×8. The slab has a dipole correction. Its two ends are held, at the distance that PET-MAD's relaxation or else the clean cell gave, unless r²SCAN's stress across it was over 0.3 GPa and so reset that. HSE06, also in our DFT code, ran on the whole cell at r²SCAN's structures. Its value is its difference from r²SCAN on 5×5, added to r²SCAN's. Taking that on 4×4 instead moves the energies and shifts that are given by up to 0.01 eV. For 3 of HSE06's sites our DFT code warned that a state with a gap or unpaired electrons might lie lower, which wasn't pursued. Band edges are the bulk crystal's in the same functional, placed in the cell by the potential at its atoms. For the lower density, only each region's lowest site, and any undistorted rival of a distorted one, were relaxed again by r²SCAN in a wider cell, with spin where they had it and values on 3×3. The meshes leave a change of under about 0.03 eV between the densities unresolved. A site has spin only where a moment is given. Nothing has spin–orbit coupling.", "check_against_measurements": "Too few measurements were found to check this method on compounds: r²SCAN missed 5 measured shifts of the barrier, all but one by hydrogen at an unknown density, by 0.06 eV (root mean square), against 0.14 eV for guessing no change. At contacts on Si and Ge the same method failed its checks of both segregation energies and shifts. No measurement tested a segregation or partition energy at a contact on a compound, which site is lowest, the barriers themselves, or any value in HSE06 or at the lower density.", "numerical_checks": "In 24 cases at contacts, r²SCAN single points in VASP came within 0.08 eV of our DFT code's for one segregation energy each and any shift, and a finer k-mesh moved those by up to 0.04 eV. A longer search found no lower site for that energy but for a form of Se in Si that only a dense sheet can take. A slab thinner by a fifth moved four dopants' energies at one contact by up to 0.07 eV from the semiconductor's interior and 0.13 eV from the metal's.", "limits": "This is one ordered interface at 0 K, with one dopant atom in each cell. It has no steps, dislocations, vacancies, clusters or second phases, which can dominate a real sample, and nothing tests whether so much of the dopant would dissolve.", "interface": "Calculated figures here are r²SCAN's, unless another method is named. TiC (rock salt, space group Fm-3m, with a = 4.33 Å before straining) is laid with its (111) face on 4H-SiC(0001), and its [−1 0 1] direction along the semiconductor's [1 1 −2 0]. The semiconductor has r²SCAN's own lattice, and the contact is strained to fit it, by +0.6% both along that direction and across it. That leaves it under a mean tension of 2.2 GPa, which a relaxed film lacks. That stress lowers a dopant's energy inside the contact by about 0.07 eV for each 5 Å³ that it adds, and does the opposite for one that shrinks the crystal. This orientation was picked because it fits a small cell, and needn't be the one in which a real film grows. The 4H-SiC ends in a plane of 4 Si. The next plane has 4 Ti, and the one over it 4 C. The bonds from the semiconductor to the contact, up to 1.2 times the sum of the covalent radii, are 12 Si–Ti of 2.71 Å and 4 C–Ti of 2.68 Å. The slab has 23 Å of the semiconductor under 16 Å of the contact. The contact's far face is held on the strained crystal's sites, and is bare. Hydrogen closes every bond of the semiconductor's far face. A thick or doped crystal would screen the semiconductor's polarisation, but this slab doesn't, so an electron's energy falls by 0.025 eV for each Å of depth. The learned potential PET-MAD searched over where the contact begins and how the two lie, and r²SCAN relaxed 3 of its lowest structures. The lowest of those was taken, with chemical potentials in the middle of their range. Short anneals with that potential then found no lower arrangement of the same atoms. The search may have missed a lower structure, and kept only abrupt ones, so any mixing or further reaction of the two crystals is left out. The structure wasn't compared with a measured one.", "definitions": "The segregation energy is that of the cell with Cl on the lowest site found at the interface, less that with it on the lowest found in one side's interior, both as an interstitial. It is negative where the dopant prefers the interface, which reaches from about 2.6 Å under the boundary to 4.1 Å over it. The boundary is the height at which 4H-SiC, below, meets TiC. The energies in sites count from that lowest site at the interface. Every cell is neutral and has one dopant, so in an interior too the dopants form a sheet. Its carriers can pass to the other side, 1 to 2 nm away, so that reference isn't a bulk crystal's at a set Fermi level. The shift is the doped cell's barrier for electrons less the clean cell's, from the electrostatic potential at the deep atoms of each side, so that it includes any band bending in the first 1 to 2 nm. The barrier for holes changes by as much the other way. A barrier lies between the Fermi level and a band edge of bulk 4H-SiC, and is negative where the Fermi level is in that band. It wasn't tried in place of C, Si or Ti, where it may lie lower.", "warnings": ["Some of these results are doubtful; see the notes after them."], "dopant_density_in_1e14_per_cm2": 3.05, "segregation_energy_eV": {"from the interior of 4H-SiC": {"r2SCAN": -5.99, "HSE06": -5.75}, "from the interior of TiC": {"r2SCAN": -0.65, "HSE06": -0.83}}, "electron_barrier_shift_eV": {"r2SCAN": -0.26, "HSE06": -0.39}, "lowest_site_at_the_interface": {"relaxed_in": "r2SCAN", "place": "the interface", "sort": "as an interstitial", "height_over_the_boundary_A": 0.5, "neighbours": "1 Si at 2.07 Å and 3 Ti at 2.32 to 2.33 Å", "largest_move_of_another_atom_A": 0.6}, "partition_energy_eV": {"inside TiC less inside 4H-SiC": {"r2SCAN": -5.33, "HSE06": -4.93}}, "barriers_eV": {"r2SCAN": {"clean": {"for electrons": 1.07, "for holes": 1.53}, "doped": {"for electrons": 0.81, "for holes": 1.79}}, "HSE06": {"clean": {"for electrons": 1.27, "for holes": 1.87}, "doped": {"for electrons": 0.88, "for holes": 2.26}}}, "at_a_lower_density_in_r2SCAN": {"dopant_density_in_1e14_per_cm2": 0.76, "segregation_energy_eV": {"from the interior of 4H-SiC": -5.44, "from the interior of TiC": 1.28}, "electron_barrier_shift_eV": 0.01, "neighbours_at_the_interface": "1 Si at 2.00 Å and 3 Ti at 2.24 to 2.25 Å"}, "sites": [{"relaxed_in": "r2SCAN", "place": "the interior of 4H-SiC", "sort": "as an interstitial", "height_over_the_boundary_A": -15.1, "neighbours": "1 C at 1.70 Å and 2 Si at 2.05 to 2.31 Å", "largest_move_of_another_atom_A": 0.8, "counts_as_the_interface": false, "energy_eV": {"r2SCAN": 5.99, "HSE06": 5.75}, "raises_the_upper_ends_levels_against_the_lowers_by_eV": {"r2SCAN": 0.21}}, {"relaxed_in": "r2SCAN", "place": "the interface", "sort": "as an interstitial", "height_over_the_boundary_A": -2.4, "neighbours": "1 C at 1.69 Å and 1 Si at 2.01 Å", "largest_move_of_another_atom_A": 0.7, "counts_as_the_interface": true, "energy_eV": {"r2SCAN": 5.16}, "electron_barrier_shift_eV": {"r2SCAN": -0.76}}, {"relaxed_in": "r2SCAN", "place": "the interface", "sort": "as an interstitial", "height_over_the_boundary_A": 0.4, "neighbours": "3 Ti at 2.28 to 2.29 Å", "counts_as_the_interface": true, "energy_eV": {"r2SCAN": 1.96}, "electron_barrier_shift_eV": {"r2SCAN": 0.57}}, {"relaxed_in": "r2SCAN", "place": "the interface", "sort": "as an interstitial", "height_over_the_boundary_A": 0.5, "neighbours": "1 Si at 2.07 Å and 3 Ti at 2.32 to 2.33 Å", "largest_move_of_another_atom_A": 0.6, "counts_as_the_interface": true, "energy_eV": {"r2SCAN": 0.0, "HSE06": 0.0}, "electron_barrier_shift_eV": {"r2SCAN": -0.26, "HSE06": -0.39}}, {"relaxed_in": "r2SCAN", "place": "the interior of TiC", "sort": "as an interstitial", "height_over_the_boundary_A": 7.2, "neighbours": "6 Ti at 2.40 to 2.47 Å", "largest_move_of_another_atom_A": 2.8, "counts_as_the_interface": false, "energy_eV": {"r2SCAN": 0.65, "HSE06": 0.83}}], "change_in_an_electrons_potential_energy": {"about": "In r²SCAN, with the dopant on that lowest site: the median over the other atoms in slices of 4 Å, against the deep atoms of 4H-SiC.", "height_over_the_boundary_A": [-24, -22, -18, -14, -10, -6, -2, 2, 6, 10, 14, 17], "eV": [0.01, 0.0, 0.0, 0.0, -0.01, -0.02, 0.01, -0.08, 0.16, 0.26, 0.27, 0.26]}, "structures": {"about": "Cartesian positions in Å, both relaxed in r²SCAN. The doped one has the lowest site at the interface, and began from PET-MAD's relaxed structure. Atoms count from 1.", "cell": [[6.1552, 0.0, 0.0], [-3.0776, 5.3306, 0.0], [0.0, 0.0, 55.4776]], "boundary_z": 31.88, "held_atoms": [1, 2, 9, 10, 17, 18, 25, 26, 33, 34, 35, 36, 118, 119, 125, 126, 132, 133, 139, 140], "clean": ["C -0.002 3.590 7.600", "Si 1.537 4.479 8.190", "C 1.535 4.480 10.076", "Si -0.004 0.038 10.712", "C -0.007 0.039 12.604", "Si 1.532 4.482 13.233", "C 1.530 4.483 15.118", "Si -0.009 3.595 15.754", "C 1.537 0.925 7.600", "Si 3.076 1.813 8.190", "C 3.074 1.815 10.076", "Si -1.543 2.703 10.712", "C -1.545 2.705 12.604", "Si 3.071 1.816 13.233", "C 3.069 1.817 15.118", "Si 1.530 0.929 15.754", "C 3.076 3.590 7.600", "Si -1.540 4.479 8.190", "C -1.543 4.480 10.076", "Si 3.073 0.038 10.712", "C 3.071 0.039 12.604", "Si -1.546 4.482 13.233", "C -1.548 4.483 15.118", "Si 3.068 3.595 15.754", "C 4.615 0.925 7.600", "Si -0.002 1.813 8.190", "C -0.004 1.815 10.076", "Si 1.535 2.703 10.712", "C 1.532 2.704 12.604", "Si -0.007 1.816 13.233", "C -0.009 1.817 15.118", "Si 4.607 0.929 15.754", "H -0.002 3.590 6.500", "H 1.537 0.925 6.500", "H 3.076 3.590 6.500", "H 4.615 0.925 6.500", "C -0.011 3.596 17.646", "Si 1.527 4.484 18.274", "C 1.525 4.486 20.159", "Si -0.014 0.044 20.794", "C -0.017 0.045 22.686", "Si 1.522 4.487 23.314", "C 1.520 4.489 25.199", "Si -0.019 3.600 25.834", "C -0.022 3.602 27.727", "Si 1.516 4.491 28.352", "C 1.513 4.492 30.229", "Si -0.026 0.050 30.871", "C 4.605 0.930 17.646", "Si -0.012 1.819 18.274", "C -0.014 1.820 20.159", "Si 1.524 2.709 20.794", "C 1.522 2.710 22.686", "Si -0.017 1.822 23.314", "C -0.019 1.823 25.199", "Si 4.597 0.935 25.834", "C 4.594 0.937 27.727", "Si -0.022 1.825 28.352", "C -0.026 1.827 30.229", "Si 1.513 2.716 30.870", "Ti 1.511 4.494 32.909", "C 3.049 3.606 34.034", "Ti 3.048 0.053 35.343", "C 1.510 4.494 36.546", "Ti 1.509 0.941 37.797", "Ti -0.028 1.828 32.909", "C 1.510 0.940 34.034", "Ti -1.568 2.718 35.343", "C -0.029 1.829 36.546", "Ti 3.048 3.606 37.797", "C 3.066 3.596 17.646", "Si -1.551 4.484 18.274", "C -1.553 4.486 20.159", "Si 3.063 0.044 20.794", "C 3.061 0.045 22.686", "Si -1.556 4.487 23.314", "C -1.558 4.489 25.199", "Si 3.058 3.600 25.834", "C 3.056 3.602 27.727", "Si -1.561 4.491 28.352", "C -1.564 4.492 30.229", "Si 3.052 0.051 30.871", "C 1.527 0.930 17.646", "Si 3.066 1.819 18.274", "C 3.064 1.820 20.159", "Si -1.553 2.709 20.794", "C -1.556 2.710 22.686", "Si 3.061 1.822 23.314", "C 3.058 1.823 25.199", "Si 1.519 0.935 25.834", "C 1.517 0.937 27.727", "Si 3.055 1.825 28.352", "C 3.052 1.827 30.229", "Si -1.565 2.716 30.870", "Ti -1.567 4.494 32.909", "C -0.029 3.606 34.034", "Ti -0.030 0.053 35.343", "C -1.568 4.494 36.546", "Ti 4.587 0.941 37.797", "Ti 3.050 1.828 32.909", "C 4.588 0.940 34.034", "Ti 1.509 2.718 35.343", "C 3.049 1.829 36.546", "Ti -0.030 3.606 37.797", "C 1.513 2.716 39.039", "Ti -1.564 4.492 40.267", "C 3.052 0.050 39.039", "Ti -0.025 1.827 40.267", "C -1.565 2.716 39.039", "Ti 1.514 4.492 40.267", "C -0.026 0.051 39.038", "Ti 3.053 1.827 40.267", "C -0.021 3.601 41.528", "Ti -0.016 0.044 42.747", "C -1.553 4.486 44.020", "Ti 4.611 0.927 45.234", "C -0.009 0.040 46.515", "Ti 3.076 1.813 47.732", "C 4.615 0.924 48.978", "C 1.518 0.936 41.528", "Ti -1.554 2.710 42.747", "C -0.014 1.820 44.020", "Ti 3.073 3.592 45.234", "C -1.547 2.706 46.515", "Ti 1.538 4.478 47.732", "C 3.077 3.590 48.978", "C 3.057 3.601 41.528", "Ti 3.062 0.044 42.747", "C 1.525 4.486 44.020", "Ti 1.534 0.927 45.234", "C 3.069 0.040 46.515", "Ti -0.001 1.813 47.732", "C 1.538 0.924 48.978", "C 4.596 0.936 41.528", "Ti 1.523 2.710 42.747", "C 3.064 1.820 44.020", "Ti -0.005 3.592 45.234", "C 1.530 2.706 46.515", "Ti -1.540 4.478 47.732", "C -0.001 3.590 48.978"], "doped": ["C -0.002 3.590 6.634", "Si 1.537 4.479 7.224", "C 1.535 4.480 9.109", "Si -0.004 0.038 9.744", "C -0.006 0.039 11.635", "Si 1.533 4.481 12.263", "C 1.531 4.483 14.148", "Si -0.008 3.594 14.783", "C 1.537 0.925 6.634", "Si 3.076 1.813 7.224", "C 3.074 1.815 9.109", "Si -1.543 2.703 9.744", "C -1.545 2.704 11.635", "Si 3.072 1.816 12.263", "C 3.070 1.817 14.148", "Si 1.531 0.929 14.783", "C 3.076 3.590 6.634", "Si -1.540 4.479 7.224", "C -1.542 4.480 9.109", "Si 3.074 0.038 9.744", "C 3.072 0.039 11.635", "Si -1.545 4.481 12.263", "C -1.547 4.483 14.148", "Si 3.070 3.594 14.783", "C 4.615 0.925 6.634", "Si -0.002 1.813 7.224", "C -0.004 1.815 9.109", "Si 1.535 2.703 9.744", "C 1.533 2.704 11.635", "Si -0.006 1.816 12.263", "C -0.008 1.817 14.148", "Si 4.608 0.929 14.783", "H -0.002 3.590 5.534", "H 1.537 0.925 5.534", "H 3.076 3.590 5.534", "H 4.615 0.925 5.534", "C -0.010 3.595 16.674", "Si 1.529 4.484 17.302", "C 1.527 4.485 19.187", "Si -0.012 0.043 19.822", "C -0.014 0.044 21.713", "Si 1.524 4.486 22.341", "C 1.523 4.488 24.225", "Si -0.012 3.602 24.868", "C -0.013 3.603 26.765", "Si 1.520 4.489 27.445", "C 1.518 4.490 29.354", "Si -0.019 0.048 30.056", "C 4.607 0.930 16.674", "Si -0.010 1.818 17.301", "C -0.012 1.819 19.186", "Si 1.527 2.708 19.822", "C 1.525 2.709 21.713", "Si -0.017 1.823 22.339", "C -0.020 1.824 24.224", "Si 4.600 0.929 24.867", "C 4.598 0.928 26.765", "Si 0.008 1.808 27.361", "C 0.012 1.806 29.248", "Si 1.519 2.711 30.056", "Ti 1.512 4.493 32.911", "C 3.028 3.617 33.978", "Ti 3.045 0.053 35.349", "C 1.506 4.496 36.541", "Ti 1.506 0.942 37.796", "Ti 0.021 1.799 32.970", "C 1.507 0.942 34.043", "Ti -1.575 2.721 35.332", "C -0.034 1.831 36.534", "Ti 3.047 3.606 37.789", "C 3.068 3.595 16.674", "Si -1.549 4.484 17.301", "C -1.551 4.485 19.186", "Si 3.065 0.043 19.822", "C 3.063 0.044 21.713", "Si -1.553 4.484 22.339", "C -1.555 4.483 24.224", "Si 3.057 3.602 24.867", "C 3.054 3.603 26.764", "Si -1.558 4.519 27.359", "C -1.560 4.527 29.245", "Si 3.053 0.050 30.053", "C 1.529 0.930 16.673", "Si 3.067 1.818 17.301", "C 3.065 1.819 19.186", "Si -1.551 2.708 19.819", "C -1.553 2.709 21.708", "Si 3.066 1.823 22.339", "C 3.065 1.824 24.224", "Si 1.522 0.934 24.834", "C 1.520 0.935 26.707", "Si 3.033 1.808 27.359", "C 3.025 1.806 29.244", "Si -1.559 2.713 29.468", "Ti -1.576 4.561 32.961", "C -0.015 3.619 33.972", "Ti -0.035 0.053 35.353", "C -1.571 4.493 36.535", "Ti 4.583 0.945 37.788", "Ti 2.985 1.802 32.962", "C 4.583 0.921 33.973", "Ti 1.505 2.721 35.353", "C 3.047 1.831 36.535", "Ti -0.035 3.606 37.789", "C 1.510 2.716 39.033", "Ti -1.566 4.493 40.261", "C 3.048 0.052 39.033", "Ti -0.028 1.827 40.261", "C -1.568 2.717 39.034", "Ti 1.512 4.493 40.261", "C -0.029 0.052 39.033", "Ti 3.050 1.827 40.261", "C -0.023 3.602 41.525", "Ti -0.017 0.045 42.743", "C -1.554 4.486 44.018", "Ti 4.611 0.927 45.233", "C -0.009 0.040 46.513", "Ti 3.076 1.813 47.732", "C 4.615 0.925 48.978", "C 1.516 0.936 41.526", "Ti -1.556 2.710 42.744", "C -0.015 1.821 44.018", "Ti 3.072 3.592 45.233", "C -1.548 2.706 46.514", "Ti 1.538 4.478 47.732", "C 3.077 3.590 48.978", "C 3.054 3.602 41.525", "Ti 3.061 0.045 42.743", "C 1.524 4.486 44.019", "Ti 1.533 0.927 45.233", "C 3.069 0.040 46.513", "Ti -0.001 1.813 47.732", "C 1.538 0.925 48.978", "C 4.594 0.936 41.525", "Ti 1.522 2.710 42.743", "C 3.063 1.821 44.018", "Ti -0.006 3.592 45.233", "C 1.530 2.706 46.513", "Ti -1.540 4.478 47.732", "C -0.001 3.590 48.978", "Cl 4.589 2.716 31.542"]}, "notes_on_the_results": {"warnings": ["The clean cell has a built-in field, so its band edges are followed to the boundary, and in r²SCAN its barriers change by 0.02 eV for each Å by which that is placed differently.", "In r²SCAN the segregation energy from 4H-SiC changes by +0.55 eV at the lower density, so the main value isn't a lone dopant's.", "In r²SCAN the segregation energy from TiC changes by +1.93 eV at the lower density, so the main value isn't a lone dopant's."]}, "run_times": ["r²SCAN relaxation in our DFT code, 46 runs (140 to 141 atoms): 127 to 2,982 s each on 16 vCPUs (AMD EPYC, Intel Xeon).", "search of the dopant's sites with the learned potential PET-MAD (140 atoms): 541 s on 16 vCPUs (AMD EPYC).", "r²SCAN single point in our DFT code, 14 runs (140 to 141 atoms): 111 to 468 s each on 16 vCPUs (AMD EPYC).", "HSE06 single point in our DFT code, 8 runs (140 to 141 atoms): 237 to 521 s each on 32 vCPUs (AMD EPYC).", "r²SCAN relaxation in our DFT code, 4 runs (560 to 561 atoms): 192 to 1,184 s each on 32 vCPUs (AMD EPYC, Intel Xeon).", "r²SCAN single point in our DFT code, 3 runs (560 to 561 atoms): 202 to 808 s each on 32 vCPUs (AMD EPYC).", "run in our DFT code that needed a larger machine (561 atoms): 1,120 s on 32 vCPUs (AMD EPYC).", "r²SCAN single point in our DFT code (561 atoms): 731 s on 60 vCPUs (Intel Xeon).", "r²SCAN band edges of a bulk crystal in our DFT code, 2 runs (8 atoms): 7 s each on 16 vCPUs (AMD EPYC).", "HSE06 band edges of a bulk crystal in our DFT code (8 atoms): 13 s on 16 vCPUs (AMD EPYC)."]}